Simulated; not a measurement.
{"formula": "Sr3FeSb2O9", "space_group": "C2/m", "property": "magnetic ground state among collinear orders", "method": {"name": "r²SCAN+U (U = 2.5 eV on Fe)", "program": "dft", "known_error": "On oxides and halides with a U in our tests, it told rightly whether a magnet has a net moment or is an antiferromagnet in 158 of 184, missed measured ordered moments by 0.3 μB on average, and gave an order to 10 of 11 that really have none. Its competing phases and elements may have used any of our builds. Put on one zero, their energies agreed within 0.13 meV per atom in nine of ten, but about one magnetic run in fifty ended in another state."}, "notes": ["The moments are spins alone, and a site's is that within a sphere whose radius is about 0.4 of its atom's shortest bond.", "The values with spin–orbit coupling rest on a further run, with no atom moved and the spins started along c. All the others leave it out.", "With a U, an order of the d orbitals can distort a crystal far more than it really does."], "caution": "Some of these results are doubtful; see the notes after them.", "structure": {"cell": {"a": 9.776, "b": 5.694, "c": 7.01, "beta": 91.44}, "sites": [["Sr", "2a", 0, 0, 0], ["Sr", "4i", 0.3337, 0, 0.3485], ["Fe", "2c", 0, 0, 0.5], ["Sb", "4i", 0.3291, 0, 0.8293], ["O", "2b", 0, 0.5, 0], ["O", "4e", 0.25, 0.25, 0], ["O", "4i", 0.1563, 0, 0.6892], ["O", "8j", 0.0967, 0.2563, 0.3281]], "relaxed_in": "r²SCAN+U (U = 2.5 eV on Fe)", "starting_structure": "a calculated one from the Alexandria database"}, "values": {"magnetic_order": "antiferromagnetic", "kind_of_order_is_decided_in_this_method": true, "net_moment_μB_per_formula_unit": 0.0, "site_moments_μB": {"Fe": [3.38, -3.38]}, "with_spin_orbit": {"sizes_of_spin_moments_μB": {"Fe": 3.38}}, "without_it_on_the_same_k_points": {"sizes_of_spin_moments_μB": {"Fe": 3.39}}, "list_of_orders": [{"order": "the ground state's order (spins opposed in all of the Fe–Fe pairs at 5.66 Å, none at 5.69 Å and all at 7.01 Å)", "energy_meV_per_magnetic_atom": -16.7}, {"order": "spins opposed in all of the Fe–Fe pairs at 5.66 Å, none at 5.69 Å and none at 7.01 Å", "energy_meV_per_magnetic_atom": -16.2}, {"order": "spins opposed in half of the Fe–Fe pairs at 5.66 Å, all at 5.69 Å and all at 7.01 Å", "energy_meV_per_magnetic_atom": -13.9}, {"order": "spins opposed in half of the Fe–Fe pairs at 5.66 Å, all at 5.69 Å and none at 7.01 Å", "energy_meV_per_magnetic_atom": -13.3}, {"order": "parallel spins", "energy_meV_per_magnetic_atom": 0}]}, "ground_state": {"method": "r²SCAN+U", "program": "dft", "energy_above_hull_meV_per_atom": 57}, "notes_on_the_results": {"notes": ["By their coarse meshes of k-points, the list's energies can be several meV off.", "The crystal's relaxation began in space group P-3m1 with 15 atoms in the primitive cell, and didn't keep that symmetry.", "Spins are opposed in all of the Fe–Fe pairs at 5.66 Å and in none at 5.69 Å.", "This is the lowest state found from seven collinear starts. The list's distances and energies, per Fe, are from rougher runs with fewer k-points, on the structure relaxed from parallel spins. With the two compared states relaxed and with the full k-points, this state lies 16.5 meV per Fe below parallel spins. The list leaves out further states, from −1.5 up.", "The electrons with a U may settle in several states, and this is the lowest that a search found in this cell. The orbitals with a U have less symmetry than the starting structure, and the atoms were free to follow. A run that starts from free atoms' orbitals, with high parallel spins, ends instead in another metallic state. That lies 36 meV per atom above the lowest state that a search of the orbitals finds, with both on a starting guess that a learned potential had relaxed and DFT hadn't.", "The ground state's Fermi level lies about 0.4 eV above a gap of about 1.0 eV, with 2 electrons between them for every 30 atoms.", "The crystal comes out as a metal with its U, which suits insulators: a U favours moments, and an order of charges or orbitals that would open a gap can be missed."]}}